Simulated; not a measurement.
{"formula": "SrCa2MgF8", "space_group": "P2/m", "property": "electric field gradients and quadrupole couplings", "method": {"name": "r²SCAN", "program": "dft", "known_error": "In our tests on 74 crystals, 83 quadrupole couplings of various elements lay typically 10% from the measured ones, and within 25% four times in five, though small ones can be far off."}, "notes": ["The gradients are for atoms at rest. Vzz is the tensor's principal value of largest size. A coupling is the size of eQVzz/h, for the isotope's tabulated quadrupole moment Q (Stone, IAEA, INDC(NDS)-0833, 2021). A site's number counts its element's sites in the structure's order.", "The remaining notes are on the crystal's structure and ground state.", "The gap of a halide in r²SCAN is typically 25 to 35% too narrow, by our tests."], "caution": "Some of these results are doubtful; see the notes after them.", "structure": {"cell": {"a": 3.954, "b": 7.514, "c": 5.381, "beta": 94.02}, "sites": [["Sr", "1a", 0, 0, 0], ["Ca", "2l", 0.5, 0.2653, 0.5], ["Mg", "1b", 0, 0.5, 0], ["F", "2m", 0.4894, 0, 0.7348], ["F", "2n", 0.4453, 0.5, 0.2298], ["F", "4o", 0.0318, 0.2783, 0.7549]], "relaxed_in": "r²SCAN", "starting_structure": "a calculated one from the Alexandria database"}, "values": {"sites": {"Sr": {"Vzz_1e21_V_per_m2": 2.11, "asymmetry": 0.72, "isotope": "87Sr", "quadrupole_coupling_size_MHz": 15.6, "highest_NQR_line_MHz": 2.48}, "Ca": {"Vzz_1e21_V_per_m2": 1.36, "asymmetry": 0.37, "isotope": "43Ca", "quadrupole_coupling_size_MHz": 1.34, "highest_NQR_line_MHz": 0.284}, "Mg": {"Vzz_1e21_V_per_m2": 1.58, "asymmetry": 0.63, "Vzz_axis": "at 72° to its shortest bond (to F)", "isotope": "25Mg", "quadrupole_coupling_size_MHz": 7.62, "highest_NQR_line_MHz": 2.14}, "F1": {"Vzz_1e21_V_per_m2": -1.29, "asymmetry": 0.89}, "F2": {"Vzz_1e21_V_per_m2": 2.66, "asymmetry": 0.17}, "F3": {"Vzz_1e21_V_per_m2": 2.24, "asymmetry": 0.52}}}, "ground_state": {"method": "r²SCAN", "program": "dft", "energy_above_hull_meV_per_atom": 81, "magnetic_order": "none"}, "notes_on_the_results": {"notes": ["Where the asymmetry is near 1, Vzz's sign and axis say little."]}, "run_times": {"this_property": ["r²SCAN single point with electric field gradients (12 atoms, 240 k-points): 19 s on 4 vCPUs (AMD EPYC)."]}}